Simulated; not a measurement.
{"formula": "Ti4V9", "space_group": "R-3m", "property": "magnetocrystalline anisotropy and orbital moments", "method": {"name": "r²SCAN with spin–orbit coupling, in the projected form, by second variation, summed by tetrahedra", "program": "dft", "known_error": "On 20 ferromagnetic metals in our tests, given their measured structures and orders, it had the measured easy direction for 16 and the anisotropy constant within a factor of two for 10, but another order can reverse its sign. r²SCAN has no unique form for spins that can tilt. On 60 random magnets with small cells, in the DFT code but with smearing, older PAW data and coarser k-meshes, the spin–orbit part in its multicollinear form, which we trust less, differed from the projected form's by a median of 21%, and had the other sign for 6. In the projected form, second variation came within 10% of self-consistent runs for 56 of the 58 of those that had both."}, "notes": ["The anisotropy is for 0 K, and includes the dipolar energy. We haven't tested the orbital moments against measurements.", "An element's sites are numbered as they come in the structure.", "The remaining notes are on the crystal's structure and ground state.", "r²SCAN can give a metal moments that are too large, or that the real one lacks, and can choose the wrong order."], "structure": {"cell": {"a": 4.875, "c": 28.147}, "sites": [["Ti", "6c", 0, 0, 0.1668], ["Ti", "6c", 0, 0, 0.3511], ["V", "3a", 0, 0, 0], ["V", "6c", 0, 0, 0.4568], ["V", "18h", 0.1654, 0.8346, 0.7427]], "relaxed_in": "r²SCAN", "starting_structure": "a calculated one from the Open Quantum Materials Database"}, "values": {"anisotropy_constant_MJ_per_m3": 0.025, "anisotropy_energy_meV_per_magnetic_atom": 0.0099, "easy_axis": "c", "direction_is_clear_of_the_k_point_error": true, "spin_magnetisation_T": 0.17, "orbital_moments_μB": {"spins along c": {"Ti1": -0.009, "Ti2": -0.003, "V1": -0.006, "V2": -0.02}, "spins along a": {"Ti1": -0.008, "Ti2": -0.001, "V1": -0.006, "V2": -0.021}}}, "ground_state": {"method": "r²SCAN", "program": "dft", "energy_above_hull_meV_per_atom": 100, "magnetic_order": "ferrimagnetic"}, "notes_on_the_results": {"notes": ["Spin–orbit coupling is added to the collinear state by second variation. In r²SCAN the spin moments within atomic spheres are Ti1 −0.68, Ti2 0.07, V1 0.53, V2 1.39, V3 −0.03 μB. The magnetic atoms are taken to be those of V1 and V2.", "The easy axis is c. Spins at right angles to it, along a, cost 0.0099 meV per magnetic atom more, so K = 0.0246 MJ/m³, to within about 0.0010 from the k-points and how they are summed.", "In meV per magnetic atom, the energy along a less that along c is made of −0.0046 from spin–orbit coupling in second variation with smearing, −0.0007 from removing the smearing and +0.0152 from the dipolar fields between the atoms (without a sample's shape). Half the change in each element's spin–orbit energy is Ti +0.0066, V −0.0114. That splits what two elements cause together equally between them, and would add up to the first part if second order were exact.", "Orbital moments are means over a site's atoms, projected on orthogonalised (Löwdin) atomic orbitals, in second variation, and positive where parallel to the atom's spin.", "The anisotropy field 2|K|/M would be 0.365 T and the hardness 1.04, but no field, magnetic hardness or energy product is given as a value where μ₀M is under 0.2 T.", "The dipolar part is summed over the spin density of the run without spin–orbit coupling. It leaves out each atom's field on itself, taking an atom to be all the points that lie nearest to it. With touching spheres as the atoms, it would be +0.0148 meV per magnetic atom, in place of +0.0152.", "In its projected form, r²SCAN sees the spin density only along the direction that is being tested, so a tilt of the spins away from that direction has no exchange field.", "The finest k-mesh has 2,048 points. The directions' energies are summed on it by tetrahedra, which have no smearing but converge more slowly with the k-mesh. The density, the spin and orbital moments and the elements' shares have a Gaussian smearing of 0.1 eV. The PAW data and the cutoff, of 429 eV, are the defaults of the DFT code."]}, "run_times": {"this_property": ["r²SCAN single point (13 atoms, 256 k-points, spin-polarised): 61 s on 4 vCPUs (Intel Xeon).", "NumPy and SciPy, dipolar sum over the spin density: 9 s on 4 vCPUs (Intel Xeon).", "r²SCAN single point with force-theorem magnetic anisotropy, continued from the converged state (13 atoms, 256 k-points, 2,048-point k-mesh for the non-self-consistent bands, spin-polarised): 6.2 min on 4 vCPUs (Intel Xeon).", "Together these used 30 vCPU-minutes."]}}